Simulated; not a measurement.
{"title": "Cl₂ breaking the Si–Si back bond of (*Si)₂(*SiCl)SiCl, on Si(100)-(2×1), with one Cl on each dimer atom (strained by +2%)", "sort": "cleavage of a back bond", "process": "chemical etching, by neutral molecules or atoms in a vacuum, with no ions, light or solvent", "equation": "(*Si)₂(*SiCl)SiCl + Cl₂(g) → (*Si)(*SiCl)SiCl₂ + *SiCl", "notation": "A star marks an atom that is bound to the rest of the solid, a dot a dangling bond, and (g) one molecule or atom in the gas.", "surface": "Si(100)-(2×1), with one Cl on each dimer atom. The slab was stretched by 2% along both directions of its plane, and its held atoms kept their heights.", "molecules": ["Cl₂, chlorine"], "series": [{"series": "A molecule breaks one of a surface atom's bonds (the proton's relay: none; the surface: Si(100)-(2×1), with one Cl on each dimer atom; the site: 1; the bond: to *Si (a back bond); the atom's end groups: Cl; the atom's bonds to the solid: 3; the strain, in %: 2)", "what_changes": "the etchant", "here": "Cl₂"}, {"series": "A molecule breaks one of a surface atom's bonds (the etchant: Cl₂; the proton's relay: none; the surface: Si(100)-(2×1), with one Cl on each dimer atom; the site: 1; the atom's end groups: Cl; the atom's bonds to the solid: 3; the strain, in %: 2; the kind of bond: one to the solid)", "what_changes": "the bond", "here": "to *Si (a back bond)"}, {"series": "A molecule breaks one of a surface atom's bonds (the etchant: Cl₂; the proton's relay: none; the surface: Si(100)-(2×1), with one Cl on each dimer atom; the site: 1; the bond: to *Si (a back bond); the atom's end groups: Cl; the atom's bonds to the solid: 3)", "what_changes": "the strain, in %", "here": "2"}, {"series": "A molecule breaks one of a surface atom's bonds (the etchant: X₂; the proton's relay: none; the surface: Si(100)-(2×1), with one X on each dimer atom; the site: 1; the bond: to *Si (a back bond); the atom's end groups: X; the atom's bonds to the solid: 3; the strain, in %: 2)", "what_changes": "the halogen X", "here": "Cl"}], "method": {"slab": "The slab was cut from the bulk crystal, with 7 atomic layers and an H-capped back. The lowest 2 layers and their H are held. For this record DFT relaxed all but the 32 held atoms of the slab's 80 (Si₅₆H₁₆Cl₈), in a periodic cell of 11.09 by 11.09 Å at 90° (1.23 nm²) that is 27.5 Å high. The cell's sides and the held atoms' places were set beforehand, with our DFT code, another plane-wave PAW code.", "dft": "Plane-wave PAW DFT in VASP 6.6.1, with a cutoff of 500 eV, a 2×2 mesh of k-points shifted from Γ by 0.5 and 0.5 of a step, Gaussian smearing of 0.01 eV and a dipole correction. Each gas is one molecule in a box, at the same cutoff. The PAW datasets are VASP's Cl_h, H_GW and Si, whose projectors are applied in real space on slabs. Structures were converged on r²SCAN+rVV10's own forces, to 0.03 eV/Å unless a doubt says otherwise, by our optimiser, in which a learned potential only chooses the next point. Each energy is then a single point from a fresh start, with its total moment held at a whole number. Where a closed shell on a slab had orbitals that polarise easily, or a narrow gap, a start with opposed moments was tried too, and a triplet if that won, if the gap was narrow or, in r²SCAN+rVV10, if one atom had filled and empty levels close together. A molecule with a small gap was tried at other total moments. Other methods began from r²SCAN+rVV10's moments, and on a slab kept an open shell's total. The lowest state is given, and that search can miss a lower one. The values in HSE06-D3(BJ), rev-vdW-DF2 and RPBE are such single points on r²SCAN+rVV10's structures, and not those methods' own minima or saddles. RPBE has no dispersion term, so can put a state that dispersion binds, as it does a large adsorbed molecule, far too high. Short launches in RPBE start each run, seed its spins, and print the charges of r²SCAN+rVV10's orbitals, which they then hold still. Their energies and forces, of which VASP can warn, aren't used. HSE06's exact exchange is on VASP's coarser grid (PRECFOCK = Fast), which by an estimate puts about 1% of such cases off by 0.02 to 0.05 eV, or over 10% of a small value.", "search": "Paths were searched with the potential PET-MAD (PET-MAD-S 1.6, learned from r²SCAN without spin), with D3(BJ) added. From 2 choices of reacting atoms it relaxed 107 poses with the bonds half made, tried to climb from 16 of them to saddles, and drove the bonds from 10 other starts, and found 4 paths, repeats included. 2 of the lowest paths were then tried in DFT. A path, or another reaction altogether, may exist. Beside those counts, a second search from 33 new starts, with another learned potential, offered DFT no further path. Paths that begin after some other reaction were refused. That was so for 7 of the first search's tries, so another reaction may come first. Products with no other broken bond were also sought from every side of the bond. A further try sought open lines along which to lead the etchant to the bond, but none looked promising in PET-MAD, so DFT followed none.", "zero_point_terms": "They are harmonic, from the vibrations of 10 atoms at and around the reacting bonds, with all the others held. DFT's are from central differences of 0.03 Å, which soften the turning of an X–H, so that a free H₂'s or HF's reads up to about 200i cm⁻¹. "}, "known_errors": ["Where 17 saddles from the same search were set against experiments, mostly for small molecules on silicon and metals, r²SCAN+rVV10's energy from the gas was off by 0.38 eV on average (70% of their mean size), and too low in 16. Against seven measured activation energies of eliminations from silanes, halodisilanes and germanes in the gas, r²SCAN+rVV10 with zero-point terms was off by 0.18 eV on average (8%), and missed our mark on the changes between like reactions (0.28 eV off, or about 100% of their mean size). On those molecules ωB97M-V (7%) and CCSD(T) (5%) met our marks. The highest step of one atom's removal didn't predict the measured activation energies of eight whole etches of Si and SiO₂, and missed our mark. Three of those, all by halogens or their atoms, had a stage for which no path to a stable product was found, and the other five were off by 0.8 eV on average (about 80%). These checks, and any counts of repeated searches, are from calculations in our DFT code, another code. The quickest 26 of 28 steps that were searched afresh in both codes had the same sort of outcome, though in one a search found only a part of the path. Their r²SCAN+rVV10 barriers and other energies differed by a mean 0.018 eV (under 2%), and by at most 0.05 eV but for two reaction energies (0.13 and 0.28 eV), whose searches probably found different products. The other 2 weren't compared.", "In a random 44 steps with a whole barrier, a harder search from another seed moved that by a mean 0.04 eV (3%), and lowered no highest saddle by over 0.05 eV, but in two it found only a barrier 0.3 or 0.5 eV (5 or 48%) higher. Of eight with a partial or stray path, it lowered one by 1.05 eV (75% of those barriers' mean). Of 11 with no barrier, it gave a saddle in one. ", "Energies are electronic ones, extrapolated to no smearing, with no zero-point, thermal or entropy terms and no spin–orbit coupling. They hold for this slab and coverage, and the slab's size wasn't varied for this case."], "doubts": ["In this step both of the molecule's halves form new bonds. A step in which one atom is taken and the rest escapes as a radical wasn't searched, and may be easier."], "reacting_bonds": {"mechanism_searched": "The reacting Si atom gains Cl, and the Si atom from which it parts gains Cl.", "where_the_product's_search_began": "directly", "bonds_to_form": ["Si49–Cl81", "Si41–Cl82"], "bonds_to_break": ["Cl81–Cl82", "Si49–Si41"]}, "outcome": "No path for this step was found, so the barrier is unknown. The search ended thus: “The search hadn't ended after 267 DFT calculations.” The product is the lowest that a separate search with the potential found, relaxed by DFT.", "values": [{"quantity": "barrier", "definition": "No path was found.", "eV": null}, {"quantity": "adsorption energy", "definition": "The energy of the adsorbed complex less that of the reactants apart. It's negative where the gas binds, before it reacts. Only places near the reacting sites were searched.", "eV": {"r²SCAN+rVV10": -0.18, "HSE06-D3(BJ)": -0.18, "rev-vdW-DF2": -0.17, "RPBE": 0.11}, "agreement": "The slab's 3 methods with dispersion agree on the sign, and span 0.01 eV, or 6% of r²SCAN+rVV10's value. RPBE, without dispersion, has the opposite sign to r²SCAN+rVV10.", "zero_point_term_to_add_eV": {"r²SCAN+rVV10": 0.01}}, {"quantity": "reaction energy", "definition": "The energy of the surface after the step less that of the reactants apart. It's negative where the step releases energy.", "eV": {"r²SCAN+rVV10": -1.79, "HSE06-D3(BJ)": -1.66, "rev-vdW-DF2": -1.68, "RPBE": -0.3}, "agreement": "The slab's 3 methods with dispersion agree on the sign, and span 0.13 eV, or 7% of r²SCAN+rVV10's value. RPBE, without dispersion, has the same sign as r²SCAN+rVV10.", "zero_point_term_to_add_eV": {"r²SCAN+rVV10": 0.04}}], "states": {"about": "All of these are r²SCAN+rVV10's, unless a key names another method. An atom's number is its place in the cell, and a bonded neighbour is any atom within about 1.3 times the sum of the covalent radii, which at a saddle can be a mere contact. Energies count from the surface before the step, with any arriving gas far away. A slab's gap and edges are those of the whole thin slab at its k-points, surface states and underside included, so they aren't the material's own. Those points omit Γ, so they can overstate even the slab's gap, and serve only to compare states. Where a molecule has no bound empty level, its LUMO is a state of its box. The dipole is the whole cell's, and is positive where its positive end is on top. Bader's charges are left out where their basins were doubtful, and on a slab with covalent bonds between like atoms, where their signs can mislead. Hirshfeld's are on another scale, and are usually several times smaller. ", "in_order": [{"state": "the surface before the step", "is": "a minimum", "lengths_Å": {"Si49–Si41": 2.38}, "bonded_neighbours_Å": {"Si41": "Si37 2.37, Si49 2.38, Si50 2.38, Si34 2.40", "Si49": "Cl73 2.06, Si48 2.38, Si41 2.38, Si52 2.43"}, "hirshfeld_charges_e": {"Si41": -0.01, "Si49": 0.1}, "gap_eV": {"r²SCAN+rVV10": 1.46, "HSE06-D3(BJ)": 1.91}, "band_edges_from_the_vacuum_eV": {"r²SCAN+rVV10": {"highest_filled": -6.37, "lowest_empty": -4.91}, "HSE06-D3(BJ)": {"highest_filled": -6.67, "lowest_empty": -4.76}}, "dipole_e_Å": -0.66}, {"state": "the arriving gas", "is": "a molecule of Cl₂", "lengths_Å": {"Cl81–Cl82": 1.99}, "bonded_neighbours_Å": {"Cl81": "Cl82 1.99", "Cl82": "Cl81 1.99"}, "hirshfeld_charges_e": {"Cl81": 0.0, "Cl82": 0.0}, "homo_lumo_gap_eV": {"r²SCAN+rVV10": 3.5, "HSE06-D3(BJ)": 4.8}}, {"state": "the adsorbed complex", "is": "a minimum off the path, the lowest that was found with the gas whole, which may lie at another site", "energy_eV": -0.18, "lengths_Å": {"Cl81–Cl82": 1.99, "Cl82–Cl80": 3.35, "Cl82–Cl73": 3.55}, "bonded_neighbours_Å": {"Cl73": "Si49 2.06", "Cl80": "Si56 2.07", "Cl81": "Cl82 1.99", "Cl82": "Cl81 1.99"}, "hirshfeld_charges_e": {"Cl73": -0.09, "Cl80": -0.09, "Cl81": 0.0, "Cl82": 0.0}, "gap_eV": {"r²SCAN+rVV10": 1.46, "HSE06-D3(BJ)": 1.91}, "dipole_e_Å": -0.68}, {"state": "the surface after the step", "is": "a minimum", "energy_eV": -1.79, "lengths_Å": {"Si49–Cl81": 2.08, "Si41–Cl82": 2.12, "Cl81–Cl82": 3.04, "Si49–Si41": 3.87}, "bonded_neighbours_Å": {"Si41": "Cl82 2.12, Si34 2.34, Si50 2.38, Si37 2.43", "Si49": "Cl73 2.06, Cl81 2.08, Si52 2.34, Si48 2.54", "Cl81": "Si49 2.08", "Cl82": "Si41 2.12"}, "hirshfeld_charges_e": {"Si41": 0.09, "Si49": 0.18, "Cl81": -0.08, "Cl82": -0.05}, "gap_eV": {"r²SCAN+rVV10": 1.59, "HSE06-D3(BJ)": 2.04}, "band_edges_from_the_vacuum_eV": {"r²SCAN+rVV10": {"highest_filled": -6.37, "lowest_empty": -4.78}, "HSE06-D3(BJ)": {"highest_filled": -6.71, "lowest_empty": -4.67}}, "dipole_e_Å": -0.67}]}, "structures": {"about": "Positions in Å of the reacting groups and the atoms that hold them, with the vacuum along +z. The minima and saddles are r²SCAN+rVV10's. The slab is periodic in its plane, so two bonded atoms may be printed a cell apart.", "the surface before the step": "Si34 2.77 8.32 12.42; Si37 5.54 5.54 12.16; Si41 4.24 6.85 13.64; Si48 1.46 4.08 13.64; Si49 3.30 5.02 14.82; Si50 6.07 7.79 14.82; Si52 5.02 3.30 14.82; Cl73 2.81 5.50 16.76", "the surface after the step": "Si34 2.80 8.46 12.22; Si37 5.41 5.53 12.30; Si41 4.21 7.20 13.60; Si48 1.60 3.98 13.91; Si49 3.42 4.03 15.67; Si50 6.13 7.89 14.83; Si52 5.27 2.85 14.84; Cl73 2.72 2.88 17.23; Cl81 4.45 5.48 16.76; Cl82 2.55 6.98 14.91"}, "run_times": ["r²SCAN+rVV10 relaxation in VASP, with the learned potential PET-MAD choosing the steps (80 atoms): 1,085 s on 16 vCPUs (AMD EPYC).", "r²SCAN+rVV10 single point in VASP, after a rough start in RPBE, 13 runs (80 to 82 atoms): 261 to 2,360 s each on 32 vCPUs (AMD EPYC, Intel Xeon).", "search for the step's paths with the learned potential PET-MAD and D3(BJ), 2 runs (82 atoms): 1,574 to 2,023 s each on 16 vCPUs (AMD EPYC).", "starts for a second search with the learned potential PET-MAD and D3(BJ), 2 runs (82 atoms): 115 to 197 s each on 8 vCPUs (AMD EPYC, Intel Xeon).", "searches for saddles and their ends with a learned potential, and not DFT, 2 runs (82 atoms): 138 to 193 s each on one shared H100.", "r²SCAN+rVV10 relaxation in VASP, with the learned potential PET-MAD choosing the steps, 9 runs (80 to 82 atoms): 303 to 514 s each on 32 vCPUs (AMD EPYC, Intel Xeon).", "r²SCAN+rVV10 relaxation of a molecule in VASP, with the learned potential PET-MAD choosing the steps (2 atoms): 92 s on 8 vCPUs (AMD EPYC).", "r²SCAN+rVV10 single point of a molecule in VASP, after a rough start in RPBE (2 atoms): 130 s on 8 vCPUs (AMD EPYC).", "r²SCAN+rVV10 search for saddles and their ends in VASP, with the learned potential PET-MAD choosing the steps, 2 runs (82 atoms): 30,366 to 86,427 s each on 32 vCPUs (Intel Xeon).", "search for the lowest product with the learned potential PET-MAD and D3(BJ) (82 atoms): 186 s on 16 vCPUs (Intel Xeon).", "rev-vdW-DF2 single point of a molecule in VASP, after a rough start in RPBE (2 atoms): 137 s on 8 vCPUs (AMD EPYC).", "RPBE single point of a molecule in VASP, after a rough start in RPBE (2 atoms): 50 s on 8 vCPUs (AMD EPYC).", "HSE06-D3(BJ) single point of a molecule in VASP, after a rough start in RPBE (2 atoms): 31 s on 8 vCPUs (AMD EPYC).", "rev-vdW-DF2 single point in VASP, after a rough start in RPBE, 6 runs (80 to 82 atoms): 185 to 860 s each on 16 vCPUs (AMD EPYC, Intel Xeon).", "RPBE single point in VASP, after a rough start in RPBE, 6 runs (80 to 82 atoms): 126 to 551 s each on 16 vCPUs (AMD EPYC, Intel Xeon).", "HSE06-D3(BJ) single point in VASP, after a rough start in RPBE, 6 runs (80 to 82 atoms): 657 to 8,636 s each on 32 vCPUs (AMD EPYC, Intel Xeon).", "r²SCAN+rVV10 force constants by finite differences in VASP, 6 runs (80 to 82 atoms): 3,787 to 25,952 s each on 32 vCPUs (AMD EPYC, Intel Xeon).", "r²SCAN+rVV10 force constants by finite differences in VASP (2 atoms): 271 s on 8 vCPUs (AMD EPYC).", "search for open lines to the bond with the learned potential PET-MAD and D3(BJ) (82 atoms): 291 s on 16 vCPUs (AMD EPYC).", "search for an intact product with the learned potential PET-MAD and D3(BJ) (82 atoms): 297 s on 16 vCPUs (AMD EPYC)."]}